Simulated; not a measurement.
{"formula": "V4MoAl", "space_group": "P4/mmm", "property": "optical response and colour of a metal", "method": {"name": "r²SCAN", "program": "dft", "known_error": "In our tests on 21 metals, its reflectance near 633 nm missed the measured one by 4 percentage points in the median, but by 19 to 28 in copper, TiN and AuAl₂, and in an earlier test by 38 in VN."}, "notes": ["The spectrum is that of independent particles, without local fields or spin–orbit coupling. The free electrons' damping isn't calculated, but taken as 0.1 eV. The transitions between bands are smeared by 0.1 eV, and their lifetimes, which would smooth peaks and dips, are left out.", "A reflectance is a flat surface's at normal incidence, and the colour is that of its mirror reflection in daylight. They and ε are means over polarisations. The film is free-standing and has that mean ε, and the sunlight is AM1.5G. The sphere is far smaller than the wavelength, and a value for a range is a mean over photon energy. The dip is the lowest clear local minimum from 390 to 750 nm, and its place is only rough.", "These are the figures of the magnetic order that is given, and can change much with that order. The plasma energy and colour can be far off if the moments are false.", "The lowest plasmon is taken as the first energy at which ε₁ rises through zero with an ε₂ under 2, or under 5 if that zero is sharp. The strongest peak of energy loss can lie far higher. Over 8 eV ε₁ often grazes zero, so the plasmon can be many eV wide, and another zero could have counted. Its energy hasn't been tested against measurement.", "The remaining notes are on the crystal's structure and ground state.", "r²SCAN can give a metal moments that are too large, or that the real one lacks, and can choose the wrong order.", "r²SCAN's large moments on V made several metals' volumes over 5% too large in our tests."], "structure": {"cell": {"a": 3.07, "c": 9.075}, "sites": [["V", "2g", 0, 0, 0.323], ["V", "2h", 0.5, 0.5, 0.1676], ["Mo", "1a", 0, 0, 0], ["Al", "1d", 0.5, 0.5, 0.5]], "relaxed_in": "r²SCAN", "starting_structure": "a calculated one from the Open Quantum Materials Database"}, "values": {"unscreened_plasma_energy_of_free_electrons_eV": 3.58, "least_unscreened_plasma_energy_over_polarisations_eV": 2.19, "polarisation_of_plasmon_and_onset": "across c", "lowest_plasmon_eV": 15.81, "interband_onset_eV": null, "reflectance_percent": {"450 nm": 52, "550 nm": 58, "633 nm": 62, "650 nm": 63}, "permittivity_at_633_nm": {"ε1": -4.8, "ε2": 29}, "dip_in_reflectance": {"wavelength_nm": 480, "reflectance_percent": 52}, "interband_ε2": {"0.5 eV": 55, "0.75 eV": 46, "1 eV": 54, "1.25 eV": 48, "1.5 eV": 41, "2 eV": 28, "3 eV": 20, "5 eV": 11}, "plasmonic_quality_−ε1/ε2_at_633_nm": 0.17, "colour_CIELAB": {"L*": 81, "a*": 2, "b*": 6, "C*": 6}, "sunlight_absorbed_by_an_opaque_piece_percent": 39, "daylight_through_a_10_nm_film_percent": 18, "width_of_hyperbolic_range_eV": 0.0, "absorption_of_a_small_sphere_in_water_um2_per_um3": {"400 to 700 nm": 11, "700 to 1350 nm": 3.2}, "mean_interband_ε2_from_800_to_2500_nm": 48}, "ground_state": {"method": "r²SCAN", "program": "dft", "energy_above_hull_meV_per_atom": 54, "magnetic_order": "antiferromagnetic"}, "notes_on_the_results": {"notes": ["The free electrons' plasma energy is 3.58 eV (4.1 across c and 2.2 along c). The plasmon is given for light polarised across c, where the crystal conducts best. That polarisation's ε₁ first rises through zero at 0.68 eV, but with an ε₂ of 51 that is too damped to count as a plasmon. The lowest zero that is sharp, or has little loss, is the plasmon at 15.81 eV.", "Up to 8 eV, the mean ε₂ of the transitions between bands has a local peak of 6.2 at 7.3 eV. For light polarised across c, the ε₂ of the transitions between bands is already over 1 at 0.3 eV, the lowest energy that is looked at, so no onset is given. A clear window, in which it stays under 1 just above the plasmon, is looked for only where the plasmon lies under 5 eV.", "At 633 nm, depending on the polarisation, it reflects 60% across c and 68% along c, a contrast of 8 points.", "The absorption of a small sphere of it in water has no strong, clear peak between 0.5 and 5 eV, but rises to 42 μm² per μm³ by 5 eV. The sphere's plasmon needs ε₁ near −3.5 and a small ε₂.", "From 0.3 eV, the lowest energy that is looked at, to 0.68 eV, ε₁ is negative for one polarisation and positive for another, and that is the widest of several such stretches. But to count as hyperbolic it has to be larger in size than ε₂ in both, and no such range is 0.05 eV wide. Within that stretch it comes nearest at 0.43 eV, where ε is −39 + 80i across c and 29 + 62i along c."]}, "run_times": {"this_property": ["r²SCAN single point with independent-particle optics (12 atoms, 512 k-points, 173 bands, k·p interpolation between the k-points, spin-polarised): 78 s on 16 vCPUs (AMD EPYC)."]}}